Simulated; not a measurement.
{"formula": "Sc3VC3", "space_group": "Cmcm", "property": "Bader charges", "method": {"name": "r²SCAN, with Bader's analysis of the density", "program": "our DFT code", "known_error": "In our tests on over 100 crystals, our DFT code's and VASP's mean charges of an element differed by 0.01 e in the median, and by about 0.3 e at most, in perchlorates, where our DFT code's match a calculation with all the electrons."}, "notes": ["A Bader charge is not an oxidation state: in a salt it's usually smaller, and in an alloy it also counts how the atoms share the space.", "Our own script averages the atoms' charges, and gives any maximum of the density on a bond between two like atoms of a non-metal or metalloid to those atoms.", "Electrons between the atoms, as in an electride, count as an atom's unless the density has a maximum there.", "The remaining notes are on the crystal's structure and ground state.", "r²SCAN can give a metal moments that are too large, or that the real one lacks, and can choose the wrong order."], "caution": "The crystal's structure or ground state is in some doubt; see the notes after the results.", "values": {"mean_charges_e": {"Sc": 1.71, "V": 0.89, "C": -2.0}, "mean_basin_volumes_Å3": {"Sc": 10.3, "V": 15.0, "C": 16.9}}, "structure": {"cell": {"a": 8.481, "b": 9.69, "c": 4.696}, "sites": [["Sc", "4c", 0, 0.1108, 0.25], ["Sc", "8g", 0.2287, 0.3808, 0.25], ["V", "4c", 0, 0.682, 0.25], ["C", "4c", 0, 0.8748, 0.25], ["C", "8g", 0.2157, 0.621, 0.25]], "relaxed_in": "r²SCAN", "starting_structure": "a calculated one from the Alexandria database"}, "ground_state": {"method": "r²SCAN", "program": "our DFT code", "energy_above_hull_meV_per_atom": 63, "magnetic_order": "antiferromagnetic", "kind_of_order_is_decided_in_this_method": false}, "notes_on_the_results": {"notes": ["The remaining notes are on the crystal's structure and ground state.", "The magnetic order is undecided, since the lowest states are too close to rank with confidence."]}, "run_times": {"this_property": ["Our DFT code, r²SCAN single point with Bader charges (28 atoms, 256 k-points, spin-polarised): 76 s on 16 vCPUs (Intel Xeon)."]}}